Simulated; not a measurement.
{"formula": "Ba2MgIn", "space_group": "Fm-3m", "property": "plasma frequency and Fermi velocity", "method": {"name": "r²SCAN", "program": "The DFT code and BoltzTraP2 26.3.1", "known_error": "In our tests on 28 metals, its plasma frequencies missed the measured ones by 13% in the median and were mostly too high, most of all in the magnets Fe and FeSn, at 1.7 and 2.6 times the measured."}, "notes": ["BoltzTraP2 interpolated the bands from 56 irreducible k-points. The sums over the Fermi surface are at 300 K, without spin–orbit coupling. The plasma frequency is Drude's, unscreened. All electrons are taken to have one mean free path λ, which isn't calculated. Correlations that make electrons heavier are left out."], "caution": "The crystal's structure or ground state is in some doubt; see the notes after the results.", "structure": {"cell": {"a": 8.598}, "sites": [["Ba", "8c", 0.25, 0.25, 0.25], ["Mg", "4a", 0, 0, 0], ["In", "4b", 0.5, 0.5, 0.5]], "relaxed_in": "r²SCAN", "starting_structure": "a calculated one from the Materials Project"}, "values": {"plasma_frequency_eV": 3.77, "rms_fermi_velocity_1e5_m_per_s": 5.02, "resistivity_times_mean_free_path_1e-16_ohm_m2": 19.8}, "ground_state": {"method": "r²SCAN", "program": "dft", "energy_above_hull_meV_per_atom": 70, "magnetic_order": "none"}, "notes_on_the_results": {"notes": ["On their own k-mesh, these sums have 0.86 states per eV and atom at the Fermi level.", "The remaining notes are on the crystal's structure and ground state.", "The crystal lies 70 meV per atom above another structure of this formula, one from Alexandria in space group Cmcm."]}, "run_times": {"this_property": ["r²SCAN single point with band energies, 3 runs (4 atoms, 7×7×7 k-mesh): from 8 s (bands at 29 k-points) to 17 s (bands at 320 k-points) on 4 vCPUs (AMD EPYC), summing to 35 s.", "BoltzTraP2, band interpolation and Boltzmann transport, 2 runs (4 atoms, 4 bands): 6 s (29 irreducible k-points) and 6 s (56 irreducible k-points) on 4 vCPUs (Intel Xeon).", "Together these used 3.1 vCPU-minutes."]}}